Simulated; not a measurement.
{"title": "Diffusion of La through Nb₂N, by Nb vacancies", "series": ["Guests in Nb₂N, on the Nb site", "La in conducting nitrides, on a metal's site"], "method": "Plane-wave PAW DFT in our DFT code, in a neutral periodic cell of the ideal crystal, of fixed size, at 0 K, with no zero-point energy or spin–orbit coupling. The learned potential PET-OMat-S 1.0 proposed starting structures, and gives none of the values. r²SCAN relaxed them with quicker settings: a 2×2×2 k-mesh, a smearing of 0.2 eV, coarser grids, larger cores for a host's late metals, and plane waves that fade out around 390 eV. r²SCAN's energies are single points at those structures, on a 6×6×6 mesh (interpolated from a coarser one) with that cutoff at 510 eV and a search for lower electronic and magnetic states, and are extrapolated from a smearing of 0.1 eV to none. PBEsol, RPBE and optB86b-vdW gave single points on the coarse mesh, with spin only where r²SCAN has moments and with those structures stretched to each one's own lattice, and take r²SCAN's correction for the mesh.", "search": "The potential found 26 forms and tried 101 paths between them. r²SCAN then made 19 relaxations, screened the saddles that could matter by single points, and made 15 climbing-image elastic bands, from bent starts. No saddle's vibrations were calculated. The search allows one vacancy, within 5.5 Å of the guest, and at most one host atom on a wrong site, so it leaves out clusters of vacancies. This is diffusion through the perfect lattice, while in a real film grain boundaries are often much faster.", "definitions": "The migration barrier is the highest saddle of the lowest path found on which the guest can travel without end, over the defect's lowest form. The pair has to travel as a whole, so the vacancy must also get round the guest, or leave it and come back. A binding energy is positive where the two attract. The activation energies are the highest saddle over the lone guest on its site, with and without the cost of making the vacancy, and hold at low temperature while few guests are paired. But where a vacancy costs less than the binding energy, most guests on these sites are paired in equilibrium, so the one with equilibrium vacancies counts from the pair, and equals the migration barrier. Clusters aren't allowed for. A guest that prefers another sort of site has to pay that difference too. A removed host atom goes to a reservoir at either of two limits. Each is where the host meets that pure element (body-centred cubic Nb; N₂ gas) or, if that comes first, where the other element's vacancies cost nothing. Each method has its own limits, which are named as in r²SCAN. These are outer bounds, which ignore antisites, the host's other compounds and any that the guest would form. A relaxation volume is by how much the defect would swell the crystal at a fixed shape (which the bulk modulus also assumes), and directions are on the conventional cell's three axes.", "known_errors": "Against measurements, the main method's activation energies with equilibrium vacancies, taken at a pure element's chemical potential or midway between the two and not at these records' narrower limits, were 51% off on average (2.25 eV, and at worst 101% too high, for Mo in MoSi₂) for 10 cases in TiC, ZrC, NbC, NiAl, MoSi₂, TiSi₂, CoSi₂ and TiN, and 9 were too high. That misses our mark for the values. The other functionals erred alike. The cell's size and the search's limits explain a part. The rest, which wasn't tested, is probably that real samples are off stoichiometry, and diffuse by clusters of defects or along boundaries. So diffusion in a real film may be many decades faster. The barrier wasn't checked apart from the other terms. In tests, a final mesh 1.6 times as dense moved 9 barriers by 0.01 eV on average (0.4% of their size, and 0.03 eV at most), and 21 vacancies' formation energies by 0.03 eV on average (1.4% of their size, and 0.13 eV at most). Cells of twice the size moved 14 barriers by 0.09 eV on average (3.0% of their size, and 0.39 eV at most), and 12 vacancies' formation energies by 0.07 eV on average (2.3% of their size, and 0.29 eV at most). VASP in our DFT code's place moved 7 barriers by 0.01 eV on average (0.3% of their size, and 0.02 eV at most), and 4 vacancies' formation energies by 0.01 eV on average (0.3% of their size, and 0.02 eV at most). The search can miss a lower path or form. Of 53 routes that a test searched again, twice as hard and with other potentials, 4 ended with a saddle or a resting form over 0.1 eV lower, and 2 with one that much higher, by up to 23% of the barrier. Binding energies are less sure in proportion. The denser mesh moved 7 of them by 0.03 eV on average (9% of their size, and 0.06 eV at most), and the larger cells moved 10 by 0.04 eV (10%, and 0.14 eV at most).", "host": {"name": "Nb₂N", "structure": "ε-Fe₂N type, a hexagonal metal with half its octahedral holes filled", "space_group": "P-31m (162)", "r²SCAN lattice constants, Å": [5.304, 5.304, 4.977], "r²SCAN bulk modulus, GPa": 270, "supercell": "108 sites, at least 11.72 Å from their images", "formation energy, eV per atom": {"r²SCAN": -1.05, "PBEsol": -1.07, "RPBE": -0.81, "optB86b-vdW": -1.05}, "r²SCAN mean Bader charges, e": {"Nb": 0.89, "N": -1.78}, "r²SCAN chemical potentials, in eV from the pure elements'": {"Nb-rich": {"Nb": 0.0, "N": -3.15}, "N-rich": {"Nb": -1.58, "N": 0.0}}}, "values": {"migration barrier, eV": {"r²SCAN": 3.93, "PBEsol": 4.01, "RPBE": 3.65, "optB86b-vdW": 3.89}, "vacancy's formation energy, eV": {"against pure Nb": {"r²SCAN": 2.93, "PBEsol": 3.18, "RPBE": 2.66, "optB86b-vdW": 3.1}, "Nb-rich": {"r²SCAN": 2.93, "PBEsol": 3.18, "RPBE": 2.66, "optB86b-vdW": 3.1}, "N-rich": {"r²SCAN": 1.35, "PBEsol": 1.58, "RPBE": 1.44, "optB86b-vdW": 1.52}}, "activation energy with equilibrium vacancies, eV": {"Nb-rich": {"r²SCAN": 5.69, "PBEsol": 6.01, "RPBE": 5.34, "optB86b-vdW": 5.82}, "N-rich": {"r²SCAN": 4.11, "PBEsol": 4.4, "RPBE": 4.13, "optB86b-vdW": 4.25}}, "binding energy of the lowest pair, eV": {"r²SCAN": 1.17, "PBEsol": 1.18, "RPBE": 0.96, "optB86b-vdW": 1.16}, "activation energy at a fixed concentration of vacancies, eV": {"r²SCAN": 2.76, "PBEsol": 2.83, "RPBE": 2.69, "optB86b-vdW": 2.73}, "r²SCAN binding energy of a pair 5.29 Å apart, partly with the quicker settings, eV": 0.0, "the path's highest hop that moves the guest": {"in which": "an atom of Nb moves 2.9 Å and the guest moves 1.41 Å", "its top over the lowest pair, eV": {"r²SCAN": 3.93, "PBEsol": 3.98, "RPBE": 3.65, "optB86b-vdW": 3.89}}, "directions": "That barrier is for travel within the (0 0 1) plane or any equivalent. A vacancy that goes further than 5.5 Å from the guest wasn't tried, and might open more directions at that barrier.", "migration barrier in all three dimensions (an upper bound), eV": {"r²SCAN": 4.24, "PBEsol": 4.26, "RPBE": 3.93, "optB86b-vdW": 4.13}, "agreement": "r²SCAN, PBEsol, RPBE and optB86b-vdW put the migration barrier from 3.65 to 4.01 eV, a spread of 9% of r²SCAN's value."}, "rates": {"about": "Each is log₁₀ of a rate in s⁻¹, as ν exp(−E/kT) with that functional's energy. ν is 4.2 THz, the frequency in a sine-shaped well of the limiting hop's r²SCAN height, length and mass. That leaves out the entropy and the number of equivalent hops, which can add two or more decades, and an error of 0.1 eV is 0.75 decades at 400 °C.", "one pair's passages over the highest saddle": {"100 °C": {"r²SCAN": -40.5, "PBEsol": -41.5, "RPBE": -36.7, "optB86b-vdW": -39.9}, "400 °C": {"r²SCAN": -16.8, "PBEsol": -17.4, "RPBE": -14.7, "optB86b-vdW": -16.5}, "800 °C": {"r²SCAN": -5.8, "PBEsol": -6.2, "RPBE": -4.5, "optB86b-vdW": -5.6}}}, "the lowest form, in r²SCAN": {"form": "The guest lies off the sites, 1.51 Å from the nearest. Empty sites: Nb (1.5 Å from the guest), Nb (1.5 Å from the guest).", "guest's nearest atoms' distances, Å": {"N": [2.68, 2.69, 2.86, 2.86, 2.88, 2.88], "Nb": [2.8, 2.8, 2.81, 2.81, 3.44, 3.44, 3.45, 3.45]}, "guest's Bader charge, e": 1.09, "guest's Bader volume, Å³": 19.7, "guest's moment, μB": 0.0, "relaxation volume, Å³": 1.7, "atoms around the guest (x y z from it, Å)": "N 1.34 -2.32 -0.09; N -1.34 2.33 0.07; Nb -2.35 0.85 1.28; Nb 0.44 2.45 1.28; Nb -0.45 -2.45 -1.30; Nb 2.34 -0.84 -1.30; N -1.35 -0.75 2.41; N 1.32 0.80 2.41; N -1.33 -0.79 -2.43; N 1.35 0.75 -2.43; Nb -2.27 -2.27 1.24; Nb 3.10 0.83 1.24; Nb -3.10 -0.82 -1.26; Nb 2.26 2.27 -1.26"}, "the highest saddle, in r²SCAN": {"on a hop in which": "an atom of Nb moves 2.9 Å and the guest moves 1.41 Å", "guest's nearest atoms' distances, Å": {"N": [2.39, 2.4, 2.41], "Nb": [2.98, 3.0, 3.01, 3.03]}, "guest's Bader charge, e": 1.14, "guest's Bader volume, Å³": 19.2, "guest's moment, μB": 0.0, "relaxation volume, Å³": 9.2, "atoms around the guest (x y z from it, Å)": "N -1.75 -0.21 1.61; N 1.08 -1.85 -1.07; N 1.10 1.39 1.63; Nb 0.22 2.95 0.34; Nb -2.66 1.36 0.31; Nb -0.75 -1.83 -2.27; Nb 1.99 -0.27 -2.27; Nb -0.74 1.31 2.79; Nb -2.60 -1.81 0.38; Nb 2.88 1.34 0.37; Nb 0.13 -3.30 0.26; Nb 2.81 -1.77 0.26; N -1.55 2.87 -0.75; Nb -0.77 -1.75 2.81; Nb 1.94 -0.19 2.83"}, "path": {"about": "Energies here are r²SCAN's with the quicker settings, over form A, which is the lowest with the final ones. These hops can be repeated without end, and each round advances the guest by 2.65 Å along [1 0 0] on average.", "forms": {"A": {"energy, eV": 0.0, "form": "The guest lies off the sites, 1.51 Å from the nearest. Empty sites: Nb (1.5 Å from the guest), Nb (1.5 Å from the guest)."}, "B": {"energy, eV": 1.19, "form": "The guest is on a site of Nb, 0.09 Å from its centre. Empty site: Nb (5.2 Å from the guest)."}, "C": {"energy, eV": 0.81, "form": "The guest is on a site of Nb, 0.35 Å from its centre. Empty site: Nb (2.8 Å from the guest)."}, "D": {"energy, eV": 0.72, "form": "The guest is on a site of Nb, 0.25 Å from its centre. Empty site: Nb (2.8 Å from the guest)."}, "E": {"energy, eV": 1.23, "form": "The guest is on a site of Nb, 0.07 Å from its centre. Empty site: Nb (5.3 Å from the guest)."}, "F": {"energy, eV": 0.81, "form": "The guest is on a site of Nb, 0.24 Å from its centre. Empty site: Nb (2.8 Å from the guest)."}, "G": {"energy, eV": 0.61, "form": "The guest is on a site of Nb, 0.31 Å from its centre. Empty site: Nb (2.8 Å from the guest)."}}, "hops": [{"from": "A", "to": "B", "in which": "an atom of Nb moves 2.9 Å and the guest moves 1.41 Å", "top, eV": 3.93}, {"from": "B", "to": "C", "in which": "an atom of Nb moves 2.83 Å", "top, eV": 3.61}, {"from": "C", "to": "D", "in which": "the guest moves 2.51 Å", "top, eV": 1.62}, {"from": "D", "to": "E", "in which": "an atom of Nb moves 2.95 Å", "top, eV": 3.86}, {"from": "E", "to": "F", "in which": "an atom of Nb moves 2.95 Å", "top, eV": 3.77}, {"from": "F", "to": "G", "in which": "an atom of Nb moves 3.02 Å", "top, eV": 3.41}, {"from": "G", "to": "G", "in which": "the guest moves 2.46 Å", "top, eV": 1.33}, {"from": "G", "to": "F", "in which": "an atom of Nb moves 3.02 Å", "top, eV": 3.41}, {"from": "F", "to": "E", "in which": "an atom of Nb moves 2.95 Å", "top, eV": 3.77}, {"from": "E", "to": "D", "in which": "an atom of Nb moves 2.95 Å", "top, eV": 3.86}, {"from": "D", "to": "C", "in which": "the guest moves 2.51 Å", "top, eV": 1.62}, {"from": "C", "to": "B", "in which": "an atom of Nb moves 2.83 Å", "top, eV": 3.61}, {"from": "B", "to": "A", "in which": "an atom of Nb moves 2.9 Å and the guest moves 1.41 Å", "top, eV": 3.93}]}, "run_times": ["r²SCAN relaxation of the perfect supercell, in our DFT code (108 atoms): 61 s on 16 vCPUs (AMD EPYC).", "r²SCAN single points at the full cutoff, on the fine mesh with a search for lower electronic states, and on the coarse mesh, in our DFT code, 2 runs (107 to 108 atoms): 606 to 679 s each on 16 vCPUs (AMD EPYC).", "single points in PBEsol, RPBE, optB86b-vdW, in our DFT code, 2 runs (107 to 108 atoms): 134 to 146 s each on 8 vCPUs (AMD EPYC).", "relaxations of a reference crystal or molecule in each functional, in our DFT code, 8 runs (1 to 9 atoms): 7 to 87 s each on 8 vCPUs (AMD EPYC).", "a search for forms and paths with the learned potential PET-OMat-S 1.0, which only proposes structures (107 atoms): 786 s on 8 vCPUs (AMD EPYC).", "a stretch of the search for the lowest path, which is many r²SCAN relaxations and elastic bands, in our DFT code (107 atoms): 285 s on one H100.", "r²SCAN single points at the full cutoff, on the fine mesh with a search for lower electronic states, and on the coarse mesh, in our DFT code, 9 runs (107 to 108 atoms): 35 to 42 s each on one H100.", "single points in PBEsol, RPBE, optB86b-vdW, in our DFT code, 2 runs (107 to 108 atoms): 12 to 44 s each on one H100.", "a search for single sites' forms with the learned potential PET-OMat-S 1.0, which only proposes structures, 2 runs (107 to 108 atoms): 57 to 229 s each on 4 vCPUs (AMD EPYC, Intel Xeon).", "r²SCAN relaxations of one site, in our DFT code, 2 runs (107 to 108 atoms): 107 to 442 s each on 8 vCPUs (AMD EPYC, AMD EPYC 9755)."]}